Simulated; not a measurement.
{"formula": "C8H6CdCl2N4", "space_group": "Cmcm", "property": "band gap under pressure", "method": {"name": "r²SCAN+rVV10, from cells of slightly less and more volume with the shape and atoms relaxed, at 0 K", "program": "dft", "known_error": "In our tests of r²SCAN on nine mostly stiff crystals without moments, the gap's dE/d ln V was on average 1.0 eV from the measured one and its dE/dP 7 meV per GPa, though a soft crystal's error per GPa can be many times that."}, "notes": ["Its molecules, chains or layers are only weakly bound to one another, so the modulus, and any slope per GPa, is rough.", "The remaining notes are on the crystal's structure and ground state.", "The gap in r²SCAN+rVV10 is typically 20 to 30% too narrow, by our tests."], "caution": "Some of these results are doubtful; see the notes after them.", "structure": {"cell": {"a": 11.688, "b": 11.552, "c": 7.421}, "sites": [["Cd", "4c", 0, 0.0103, 0.25], ["C", "8g", 0.063, 0.4893, 0.25], ["C", "8g", 0.1269, 0.3881, 0.25], ["C", "8g", 0.1262, 0.5929, 0.25], ["C", "8g", 0.2452, 0.3984, 0.25], ["N", "8g", 0.2015, 0, 0.25], ["N", "8g", 0.2394, 0.5982, 0.25], ["H", "8g", 0.0844, 0.6766, 0.25], ["H", "8g", 0.0894, 0.3025, 0.25], ["H", "8g", 0.2003, 0.8229, 0.25], ["Cl", "8f", 0, 0.161, 0.5091]], "relaxed_in": "r²SCAN+rVV10", "starting_structure": "a measured one from the Crystallography Open Database"}, "values": {"gap_slope_with_pressure_meV_per_GPa": -79.8, "gap_slope_with_log_volume_eV": 1.82, "least_direct_gap_slope_with_log_volume_eV": 1.82, "hydrostatic_bulk_modulus_GPa": 22.8}, "ground_state": {"method": "r²SCAN+rVV10", "program": "dft", "energy_above_hull_meV_per_atom": 308, "band_gap_eV": 2.12, "magnetic_order": "none"}, "notes_on_the_results": {"notes": ["With 2% less and more volume (steps of 0.02 in ln V), and the shape and atoms relaxed, the pressure changes by +0.49 and −0.42 GPa, which is a bulk modulus of 22.8 GPa. Each 1% of volume changes a by 0.11%, b by 0.35% and c by 0.54%.", "The r²SCAN+rVV10 gap changes by −37 meV when squeezed and by +36 meV when stretched, so dE/d ln V is 1.82 eV and dE/dP is −79.8 meV per GPa.", "The gap stays direct, so the least direct gap has nearly the same slope.", "Its elastic constants didn't settle whether the structure is mechanically stable, and these results are for it with its symmetry kept."]}, "run_times": {"this_property": ["r²SCAN+rVV10 relaxation in a fixed cell, 6 runs (42 atoms, 96 k-points): from 18 s (5 steps) to 41 s (6 steps) on 16 vCPUs (AMD EPYC), summing to 2.5 min.", "r²SCAN+rVV10 single point with band energies, 3 runs (42 atoms, 3×3×3 k-mesh, bands at 30 k-points): 6 to 10 s each on 16 vCPUs (AMD EPYC), summing to 23 s.", "Together these used 46 vCPU-minutes."]}}